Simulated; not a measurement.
{"formula": "Sc4CoRu2Ga", "space_group": "R-3m", "property": "magnetic ground state among collinear orders", "method": {"name": "r²SCAN", "program": "dft", "known_error": "On metals of V to Ni other than oxides and halides in our tests, it told rightly whether a magnet has a net moment or is an antiferromagnet in 82 of 96, made strong magnets' net moments 14% too large on average, and gave moments to 13 of 22 that have no magnetic order. Its competing phases and elements may have used any of our builds. Put on one zero, their energies agreed within 0.13 meV per atom in nine of ten, but about one magnetic run in fifty ended in another state."}, "notes": ["The moments are spins alone, and a site's is that within a sphere whose radius is about 0.4 of its atom's shortest bond.", "A label such as Sc1 counts that element's sites, in the structure's order.", "r²SCAN puts the magnetic metals Cr, Fe and Co too low in energy beside many of their compounds, so one that has been made can seem unstable, most of all where that element is among its competing phases.", "Plain r²SCAN's moments in the antiferromagnetic metals that we tested were about right where the measured ones are large, but 1 to 2 μB too high where those are about 2 μB or less. Plain r²SCAN also gives moments, small or large, to many metals that have no magnetic order."], "caution": "Some of these results are doubtful; see the notes after them.", "structure": {"cell": {"a": 4.553, "c": 22.313}, "sites": [["Sc", "6c", 0, 0, 0.1205], ["Sc", "6c", 0, 0, 0.3715], ["Co", "3a", 0, 0, 0], ["Ru", "6c", 0, 0, 0.2486], ["Ga", "3b", 0, 0, 0.5]], "relaxed_in": "r²SCAN", "starting_structure": "a calculated one from the Alexandria database"}, "values": {"magnetic_order": "antiferromagnetic", "kind_of_order_is_decided_in_this_method": true, "net_moment_μB_per_formula_unit": 0.0, "site_moments_μB": {"Sc1": [0.05, -0.05], "Sc2": [0.03, -0.03], "Co": [1.3, -1.3], "Ru": [0.1, -0.1]}, "list_of_orders": [{"order": "the ground state's order (spins opposed in 2/3 of the Co–Co pairs at 4.55 Å and 1/3 at 7.90 Å)", "energy_meV_per_magnetic_atom": -7.6}, {"order": "spins opposed in none of the Co–Co pairs at 4.55 Å and all at 7.90 Å", "energy_meV_per_magnetic_atom": -2.3}, {"order": "parallel spins", "energy_meV_per_magnetic_atom": 0}, {"order": "spins opposed in 2/3 of the Co–Co pairs at 4.55 Å and 2/3 at 7.90 Å", "energy_meV_per_magnetic_atom": 23}]}, "ground_state": {"method": "r²SCAN", "program": "dft", "energy_above_hull_meV_per_atom": 30}, "notes_on_the_results": {"notes": ["By their coarse meshes of k-points, the list's energies can be several meV off.", "Spins are opposed in 2/3 of the Co–Co pairs at 4.55 Å. The spins form alternating (101) layers, 3.9 Å apart.", "This is the lowest state found from five collinear starts. The list's distances and energies, per Co, are from rougher runs with fewer k-points, on the structure relaxed from parallel spins. With the two compared states relaxed and with the full k-points, this state lies 8.4 meV per Co below parallel spins. The list leaves out the state without moments, which lies at +134.", "By our own fit to the orders' energies, the couplings compete. So a non-collinear order, which this search leaves out, may be lower.", "In its magnetic order, a distortion strains the crystal by up to 0.5%, which is averaged out in the structure that is given."]}}